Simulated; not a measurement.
{"formula": "TaCoNi2", "space_group": "Pmmn", "property": "magnetocrystalline anisotropy and orbital moments", "method": {"name": "r²SCAN with spin–orbit coupling, in the projected form, by second variation, summed by tetrahedra", "program": "dft", "known_error": "On 20 ferromagnetic metals in our tests, given their measured structures and orders, it had the measured easy direction for 16 and the anisotropy constant within a factor of two for 10, but another order can reverse its sign. r²SCAN has no unique form for spins that can tilt. On 60 random magnets with small cells, in the DFT code but with smearing, older PAW data and coarser k-meshes, the spin–orbit part in its multicollinear form, which we trust less, differed from the projected form's by a median of 21%, and had the other sign for 6. In the projected form, second variation came within 10% of self-consistent runs for 56 of the 58 of those that had both."}, "notes": ["In the calculated order, spins are opposed in all of the Co–Co pairs at 3.71 Å and in none at 4.17 Å. The real crystal's pattern can be another.", "With so heavy an element, second variation can be a third off a self-consistent result.", "The anisotropy is for 0 K, and includes the dipolar energy. We haven't tested the orbital moments against measurements.", "The remaining notes are on the crystal's structure and ground state.", "r²SCAN puts the magnetic metals Cr, Fe and Co too low in energy beside many of their compounds, so one that has been made can seem unstable, most of all where that element is among its competing phases.", "r²SCAN can give a metal moments that are too large, or that the real one lacks, and can choose the wrong order."], "values": {"anisotropy_constant_MJ_per_m3": 0.54, "anisotropy_energy_meV_per_magnetic_atom": 0.16, "easy_axis": "c", "hard_axis": "a", "direction_is_clear_of_the_k_point_error": true, "orbital_moments_μB": {"spins along c": {"Ta": 0.002, "Co": 0.074, "Ni": 0.021}, "spins along b": {"Ta": 0.001, "Co": 0.07, "Ni": 0.021}}}, "structure": {"origin_choice": 2, "cell": {"a": 4.171, "b": 5.089, "c": 4.547}, "sites": [["Ta", "2a", 0.25, 0.25, 0.1495], ["Co", "2b", 0.25, 0.75, 0.1881], ["Ni", "4e", 0.25, 0.003, 0.6569]], "relaxed_in": "r²SCAN", "starting_structure": "a calculated one from the Alexandria database"}, "ground_state": {"method": "r²SCAN", "program": "dft", "energy_above_hull_meV_per_atom": 4, "magnetic_order": "antiferromagnetic"}, "notes_on_the_results": {"notes": ["Spin–orbit coupling is added to the collinear state by second variation. In r²SCAN the spin moments within atomic spheres are Ta ±0.03, Co ±1.41, Ni ±0.30 μB. The magnetic atoms are taken to be those of Co.", "The easiest direction is c. Spins along b cost 0.164 meV per magnetic atom more, and along a, the hardest, 0.538. The barrier between the first two is K = 0.54 MJ/m³, to within about 0.05 from the k-points and how they are summed.", "In meV per magnetic atom, the energy along b less that along c is made of +0.161 from spin–orbit coupling in second variation with smearing, +0.013 from removing the smearing and −0.010 from the dipolar fields between the atoms (without a sample's shape). Half the change in each element's spin–orbit energy is Ta +0.115, Co +0.055, Ni −0.006. That splits what two elements cause together equally between them, and would add up to the first part if second order were exact.", "Orbital moments are means over a site's atoms, projected on orthogonalised (Löwdin) atomic orbitals, in second variation, and positive where parallel to the atom's spin.", "The dipolar part is summed over the spin density of the run without spin–orbit coupling. It leaves out each atom's field on itself, taking an atom to be all the points that lie nearest to it. With touching spheres as the atoms, it would be −0.009 meV per magnetic atom, in place of −0.010.", "In its projected form, r²SCAN sees the spin density only along the direction that is being tested, so a tilt of the spins away from that direction has no exchange field.", "The finest k-mesh has 1,728 points. The directions' energies are summed on it by tetrahedra, which have no smearing but converge more slowly with the k-mesh. The density, the spin and orbital moments and the elements' shares have a Gaussian smearing of 0.1 eV. The PAW data and the cutoff, of 561 eV, are the defaults of the DFT code."]}, "run_times": {"this_property": ["r²SCAN single point (16 atoms, 216 k-points, spin-polarised): 21 s on 8 vCPUs (Intel Xeon).", "NumPy and SciPy, dipolar sum over the spin density: 4 s on 8 vCPUs (Intel Xeon).", "r²SCAN single point with force-theorem magnetic anisotropy, continued from the converged state (16 atoms, 216 k-points, 1,728-point k-mesh for the non-self-consistent bands, spin-polarised): 7.8 min on 8 vCPUs (Intel Xeon).", "Together these used 65 vCPU-minutes."]}}